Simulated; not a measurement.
{"molecule": "Hf(EtCp)(NMe2)2", "what": "How bis(dimethylamido)(ethylcyclopentadienyl)hafnium ionises, takes up an electron and breaks into ions, in the gas", "formula": "C11H21HfN2", "ligands": {"EtCp": "ethylcyclopentadienyl", "NMe2": "dimethylamido"}, "about": "Each species is calculated as one molecule in vacuum, in its lowest form found. Molecules are chosen to fill series, and some have never been made.", "series": ["The ions of Hf(NMe2)2X, in the gas", "The ions of Hf(EtCp)(NMe2)ₙ, in the gas", "Ions by the loss of X from Hf(NMe2)2X, in the gas", "Ions by the loss of EtCp from Hf(EtCp)(NMe2)ₙ, in the gas", "Ions by the loss of NMe2 from Hf(NMe2)2X, in the gas", "Ions by the loss of NMe2 from Hf(EtCp)(NMe2)ₙ, in the gas"], "method": {"program": "PySCF 2.15.1, with density fitting. Our own code converges most of its orbitals, by direct minimisation, moves the atoms, and does some of its sums in a faster order.", "structures": "Relaxed in ωB97X-D3(BJ) and def2-TZVP (def2-SVP on C and H past 12 atoms), with core potentials beyond Kr, and with diffuse s and p functions for an anion. Differences of its forces gave the harmonic vibrations. Hirshfeld's charges and spins rest on spherical, spin-restricted Hartree–Fock atoms in their ground configurations, with fractional fillings.", "search": "A neutral's shapes, conformers and spins were searched with the learned potential OrbMol-v2, and then with DFT. Each ion was relaxed in its likely spins, first in def2-SVP, from the neutral's structure, from forms that the potential proposed and, with up to 8 atoms, from stretched and bent ones. NMe2⁺ also started with a hydrogen moved on to the radical's N, O or S. An ion is given in the lowest form that any start reached, even if its bonds changed. Other isomers weren't searched for, and may lie lower.", "energies": "Differences of single points on those structures, with all electrons and scalar relativity (X2C), in x2c-TZVPPall with diffuse s, p and d functions (on H, x2c-TZVPall with a diffuse s). Each electronic state is the lowest found in ωB97X-D3(BJ), and the other methods start from it. Open shells are unrestricted, and so is a singlet where that was found to lower it. The main method is ωB97M-V, whose VV10 term is added after convergence, and B2GP-PLYP is a double hybrid. Each species has the spin that is lowest in ωB97M-V, unless all three other functionals put another lower. PBE0, and r²SCAN more so, tend to spread a hole or an extra electron too widely, which makes such ions too stable. An anion counts only if it holds its electron, in ωB97M-V and at its own structure, since the energy of one that doesn't depends on the basis.", "shared_terms": "Every method's value includes the same spin–orbit shift, from two-component X2C with Boettger's screening, in a split-valence basis, with 30% exact and 70% non-collinear Slater exchange, whose spin part is scaled where a transition metal's spin would otherwise change. In tests that scaling itself lowered a state by up to 0.14 eV (2% of an ionisation energy), and which states had it isn't recorded. The shift can also miss much of a degenerate level's lowering, which matters most in small radicals of heavy metals. Adiabatic values and thresholds are for 0 K, with the same unscaled zero-point energies. Vertical ones have none. An affinity is positive where the anion lies below the neutral.", "neutrals_whose_search_was_refined_in_PBE0-D3(BJ)_in_dft": ["Hf(NMe2)2", "EtCp", "NMe2"]}, "checks_against_measurements": ["On 24 measured vertical ionisation energies of transition metals' compounds (d⁰ and d¹⁰ halides and oxides, metallocenes and two carbonyls), ωB97M-V is off by a mean of 0.22 eV (2.3%), which passes the limit of 5% that was set beforehand, as do its trends. It had no case like this one, so this counts as unchecked.", "On 23 measured adiabatic ionisation energies of transition metals' compounds (small oxides, carbonyls, Cp compounds and three monofluorides), ωB97M-V is off by a mean of 0.22 eV (2.9%), which passes the limit of 5% that was set beforehand, as do its trends. It had no case like this one, so this counts as unchecked.", "On 36 measured adiabatic electron affinities of transition metals' compounds (mostly oxides and carbonyls, with only two halides), ωB97M-V is off by a mean of 0.20 eV (9.8%), which passes the limit of 12% that was set beforehand, as do its trends. It had no case like this one, so this counts as unchecked.", "On 14 measured vertical detachment energies (two thirds of them of metal halides' closed-shell anions), ωB97M-V is off by a mean of 0.13 eV (2.7%), but that is too few to judge. It gave no value for 1 more. Its mean signed error is -2.0%, and its largest is 0.22 eV. Its differences between related molecules are 17% off, and 5 of the 5 that are clearly not zero have the right sign. The other methods' mean errors are PBE0-D3(BJ) 11.1% on 14, r²SCAN-D4 15.0% on 14, B2GP-PLYP-D3(BJ) 5.4% on 14, CCSD(T) 1.2% on 14.", "On 16 measured thresholds of dissociative ionisation (of halomethanes, three hydrides and three carbonyls), ωB97M-V is off by a mean of 0.25 eV (2.1%), which passes the limit of 3% that was set beforehand, as do its trends. It had no case like this one, so this counts as unchecked.", "Vertical affinities and the other thresholds have no check of their own."], "check_of_the_search": "120 of these molecules, of up to 25 atoms, were drawn at random and calculated again from other starts, with twice the search. Of 63 main-group ones, 59 kept their ionisation energies and adiabatic affinity within 0.05 eV (about 0.5% of an ionisation energy), and in 1 a value changed by over 0.2 eV or only one search found the ion. Of 57 with a transition metal, 54 kept their ionisation energies and adiabatic affinity within 0.05 eV (about 0.5% of an ionisation energy), and in none a value changed by over 0.2 eV or only one search found the ion.", "check_in_a_second_code": "Psi4 1.11 repeated ωB97M-V's single points for 56 small molecules drawn at random, from its own first guess and with no search for the electronic state. Of 99 adiabatic ionisation energies and affinities, 88 agree within 0.02 eV (about 0.2% of an ionisation energy, or 1% of an affinity), and 9 differ by over 0.1 eV. In 8 of those Psi4's total energies are the higher, as they would be if it stopped in a higher state. The median difference is 0.3 meV. ", "doubts": ["Some of these results are doubtful; see the notes after them."], "ionisation": {"vertical_ionisation_energy": {"eV": {"ωB97M-V": 5.33, "PBE0-D3(BJ)": 5.34, "r²SCAN-D4": 5.43, "B2GP-PLYP-D3(BJ)": 5.27}, "agreement": "They agree on its sign, and span 0.16 eV (3% of ωB97M-V's).", "of_which_eV": {"spin–orbit": 0.0}}, "adiabatic_ionisation_energy": {"the_ion_is": "rearranged", "eV": {"ωB97M-V": 4.87, "PBE0-D3(BJ)": 4.89, "r²SCAN-D4": 4.91, "B2GP-PLYP-D3(BJ)": 4.81}, "agreement": "They agree on its sign, and span 0.10 eV (2% of ωB97M-V's).", "of_which_eV": {"zero-point": 0.07, "spin–orbit": -0.02}}, "the_ion's_relaxation_from_the_neutral's_structure_in_ωB97M-V_eV": -0.5, "the_orbital_that_is_emptied_in_ωB97M-V": {"percent_on": {"Hf 5d": 64, "Hf 6s": 24, "C 2p": 6, "beyond the free atoms' filled and partly filled shells": 4}, "rms_radius_Å": 1.8, "without_that_electron_it_is_a": "singlet"}, "notes": ["Hf(EtCp)(NMe2)2⁺ has 1 new Hf–C contact at a bonding distance (2.71 Å).", "A spectrum is unlikely to show the adiabatic value, since that form is so unlike the neutral, and a barrier may lie between them.", "In the search's def2-SVP, the lowest form with the neutral's bonds is a singlet 0.4 eV higher, which may not be a minimum."]}, "attachment": {"adiabatic_electron_affinity": {"eV": {"ωB97M-V": 0.02, "PBE0-D3(BJ)": 0.07, "r²SCAN-D4": 0.1, "B2GP-PLYP-D3(BJ)": 0.19}, "agreement": "They leave its sign open, as one is within 0.05 eV of zero, and span 0.17 eV.", "of_which_eV": {"zero-point": 0.11, "spin–orbit": 0.01}}, "anion's_vertical_detachment_energy": {"eV": {"ωB97M-V": 0.11, "PBE0-D3(BJ)": 0.13, "r²SCAN-D4": 0.14, "B2GP-PLYP-D3(BJ)": 0.26}, "agreement": "They agree on its sign, and span 0.15 eV (136% of ωB97M-V's).", "of_which_eV": {"spin–orbit": 0.01}}, "the_extra_electron's_orbital_in_the_relaxed_anion_in_ωB97M-V": {"percent_on": {"Hf 5d": 53, "Hf 6s": 23, "C 2p": 14, "beyond the free atoms' filled and partly filled shells": 6}, "rms_radius_Å": 2.5, "without_that_electron_it_is_a": "doublet"}, "notes": ["At the neutral's structure, Hf(EtCp)(NMe2)2⁻ isn't bound in these calculations, so no vertical affinity is given."]}, "breaking": {"a_threshold_is": "The least energy that an electron has to bring, for two parts at rest in their lowest forms. An ion can appear later than that, since no barrier or rate of breaking is calculated, and attachment happens only at the molecule's resonances, which aren't calculated either. A negative threshold means that the step gives out energy. To break a bond into neutrals or an ion pair, an electron usually has to excite the molecule first, which can take several eV more than the energy given. Only the breaks that are listed were calculated, and another, such as one within a ligand or the loss of H2 or HX, may need less.", "breaks": [{"parts": [{"species": "Hf(NMe2)2", "name": "bis(dimethylamido)hafnium", "spins": {"Hf(NMe2)2": "singlet", "Hf(NMe2)2⁺": "doublet", "Hf(NMe2)2⁻": "doublet"}, "in_ωB97M-V_eV": {"adiabatic ionisation energy": 5.87, "adiabatic electron affinity": -0.09}}, {"species": "EtCp", "name": "ethylcyclopentadienyl radical", "spins": {"EtCp": "doublet", "EtCp⁺": "triplet", "EtCp⁻": "singlet"}, "in_ωB97M-V_eV": {"adiabatic ionisation energy": 7.92, "adiabatic electron affinity": 1.67}}], "thresholds": [{"bond dissociation energy at 0 K": "Hf(EtCp)(NMe2)2 → Hf(NMe2)2 + EtCp", "eV": {"ωB97M-V": 4.18, "PBE0-D3(BJ)": 4.23, "r²SCAN-D4": 4.35, "B2GP-PLYP-D3(BJ)": 4.33}, "agreement": "They agree on its sign, and span 0.17 eV (4% of ωB97M-V's).", "of_which_eV": {"zero-point": -0.13, "spin–orbit": 0.04}}, {"dissociative ionisation": "e⁻ + Hf(EtCp)(NMe2)2 → Hf(NMe2)2⁺ + EtCp + 2 e⁻", "eV": {"ωB97M-V": 10.05, "PBE0-D3(BJ)": 9.84, "r²SCAN-D4": 9.79, "B2GP-PLYP-D3(BJ)": 10.05}, "agreement": "They agree on its sign, and span 0.26 eV (3% of ωB97M-V's).", "of_which_eV": {"zero-point": -0.1, "spin–orbit": 0.03}, "dissociation_energy_of_Hf(EtCp)(NMe2)2⁺_into_these_in_ωB97M-V_eV": 5.18}, {"dissociative ionisation": "e⁻ + Hf(EtCp)(NMe2)2 → Hf(NMe2)2 + EtCp⁺ + 2 e⁻", "eV": {"ωB97M-V": 12.1, "PBE0-D3(BJ)": 12.05, "r²SCAN-D4": 12.11, "B2GP-PLYP-D3(BJ)": 12.14}, "agreement": "They agree on its sign, and span 0.09 eV (1% of ωB97M-V's).", "of_which_eV": {"zero-point": -0.11, "spin–orbit": 0.04}, "dissociation_energy_of_Hf(EtCp)(NMe2)2⁺_into_these_in_ωB97M-V_eV": 7.23}, {"dissociative attachment": "e⁻ + Hf(EtCp)(NMe2)2 → Hf(NMe2)2⁻ + EtCp", "eV": {"ωB97M-V": 4.27, "PBE0-D3(BJ)": 4.14, "r²SCAN-D4": 4.1, "B2GP-PLYP-D3(BJ)": 4.39}, "agreement": "They agree on its sign, and span 0.29 eV (7% of ωB97M-V's).", "of_which_eV": {"zero-point": -0.18, "spin–orbit": -0.01}, "dissociation_energy_of_Hf(EtCp)(NMe2)2⁻_into_these_in_ωB97M-V_eV": 4.29}, {"dissociative attachment": "e⁻ + Hf(EtCp)(NMe2)2 → Hf(NMe2)2 + EtCp⁻", "eV": {"ωB97M-V": 2.51, "PBE0-D3(BJ)": 2.62, "r²SCAN-D4": 2.78, "B2GP-PLYP-D3(BJ)": 2.6}, "agreement": "They agree on its sign, and span 0.27 eV (11% of ωB97M-V's).", "of_which_eV": {"zero-point": -0.15, "spin–orbit": 0.04}, "dissociation_energy_of_Hf(EtCp)(NMe2)2⁻_into_these_in_ωB97M-V_eV": 2.54}, {"ion pair": "e⁻ + Hf(EtCp)(NMe2)2 → Hf(NMe2)2⁺ + EtCp⁻ + e⁻", "eV": {"ωB97M-V": 8.39, "PBE0-D3(BJ)": 8.23, "r²SCAN-D4": 8.22, "B2GP-PLYP-D3(BJ)": 8.32}, "agreement": "They agree on its sign, and span 0.17 eV (2% of ωB97M-V's).", "of_which_eV": {"zero-point": -0.13, "spin–orbit": 0.03}}]}, {"parts": [{"species": "Hf(EtCp)(NMe2)", "name": "(dimethylamido)(ethylcyclopentadienyl)hafnium", "spins": {"Hf(EtCp)(NMe2)": "singlet", "Hf(EtCp)(NMe2)⁺": "doublet", "Hf(EtCp)(NMe2)⁻": "doublet"}, "in_ωB97M-V_eV": {"adiabatic ionisation energy, to Hf(EtCp)(NMe2)⁺ (rearranged)": 5.19, "adiabatic electron affinity": 0.24}, "notes": ["Hf(EtCp)(NMe2)⁺ has 2 new Hf–C contacts at a bonding distance (2.61, 2.67 Å) and 1 new Hf–H contact at a bonding distance (2.32 Å).", "In the search's def2-SVP, the lowest form with the neutral's bonds is a doublet 0.5 eV higher, which may not be a minimum."]}, {"species": "NMe2", "name": "dimethylaminyl radical", "spins": {"NMe2": "doublet", "NMe2⁺": "singlet", "NMe2⁻": "singlet"}, "in_ωB97M-V_eV": {"adiabatic ionisation energy, to NMe2⁺ (rearranged)": 5.76, "adiabatic electron affinity": 0.47}, "notes": ["NMe2⁺ has 1 stretched or broken C–H bond (1.97 Å) and 1 new N–H contact at a bonding distance (1.02 Å).", "In the search's def2-SVP, the lowest form with the neutral's bonds is a triplet 3.2 eV higher, which may not be a minimum."]}], "thresholds": [{"bond dissociation energy at 0 K": "Hf(EtCp)(NMe2)2 → Hf(EtCp)(NMe2) + NMe2", "eV": {"ωB97M-V": 3.91, "PBE0-D3(BJ)": 3.93, "r²SCAN-D4": 3.94, "B2GP-PLYP-D3(BJ)": 4.12}, "agreement": "They agree on its sign, and span 0.21 eV (5% of ωB97M-V's).", "of_which_eV": {"zero-point": -0.13, "spin–orbit": -0.03}}, {"dissociative ionisation": "e⁻ + Hf(EtCp)(NMe2)2 → Hf(EtCp)(NMe2)⁺ (rearranged) + NMe2 + 2 e⁻", "eV": {"ωB97M-V": 9.1, "PBE0-D3(BJ)": 8.92, "r²SCAN-D4": 8.87, "B2GP-PLYP-D3(BJ)": 9.14}, "agreement": "They agree on its sign, and span 0.27 eV (3% of ωB97M-V's).", "of_which_eV": {"zero-point": -0.08, "spin–orbit": 0.0}, "dissociation_energy_of_Hf(EtCp)(NMe2)2⁺_into_these_in_ωB97M-V_eV": 4.23}, {"dissociative ionisation": "e⁻ + Hf(EtCp)(NMe2)2 → Hf(EtCp)(NMe2) + NMe2⁺ (rearranged) + 2 e⁻", "eV": {"ωB97M-V": 9.67, "PBE0-D3(BJ)": 9.82, "r²SCAN-D4": 9.93, "B2GP-PLYP-D3(BJ)": 9.85}, "agreement": "They agree on its sign, and span 0.26 eV (3% of ωB97M-V's).", "of_which_eV": {"zero-point": 0.02, "spin–orbit": -0.03}, "dissociation_energy_of_Hf(EtCp)(NMe2)2⁺_into_these_in_ωB97M-V_eV": 4.79}, {"dissociative attachment": "e⁻ + Hf(EtCp)(NMe2)2 → Hf(EtCp)(NMe2)⁻ + NMe2", "eV": {"ωB97M-V": 3.67, "PBE0-D3(BJ)": 3.62, "r²SCAN-D4": 3.58, "B2GP-PLYP-D3(BJ)": 3.79}, "agreement": "They agree on its sign, and span 0.21 eV (6% of ωB97M-V's).", "of_which_eV": {"zero-point": -0.2, "spin–orbit": 0.02}, "dissociation_energy_of_Hf(EtCp)(NMe2)2⁻_into_these_in_ωB97M-V_eV": 3.69}, {"dissociative attachment": "e⁻ + Hf(EtCp)(NMe2)2 → Hf(EtCp)(NMe2) + NMe2⁻", "eV": {"ωB97M-V": 3.44, "PBE0-D3(BJ)": 3.53, "r²SCAN-D4": 3.54, "B2GP-PLYP-D3(BJ)": 3.66}, "agreement": "They agree on its sign, and span 0.22 eV (6% of ωB97M-V's).", "of_which_eV": {"zero-point": -0.21, "spin–orbit": -0.03}, "dissociation_energy_of_Hf(EtCp)(NMe2)2⁻_into_these_in_ωB97M-V_eV": 3.47}, {"ion pair": "e⁻ + Hf(EtCp)(NMe2)2 → Hf(EtCp)(NMe2)⁺ (rearranged) + NMe2⁻ + e⁻", "eV": {"ωB97M-V": 8.64, "PBE0-D3(BJ)": 8.52, "r²SCAN-D4": 8.47, "B2GP-PLYP-D3(BJ)": 8.68}, "agreement": "They agree on its sign, and span 0.21 eV (2% of ωB97M-V's).", "of_which_eV": {"zero-point": -0.16, "spin–orbit": 0.0}}]}], "notes": ["In ωB97M-V the lowest dissociative ionisation here is e⁻ + Hf(EtCp)(NMe2)2 → Hf(EtCp)(NMe2)⁺ (rearranged) + NMe2 + 2 e⁻, at 9.10 eV. It's the lowest in the other methods too.", "Of the thresholds given, the lowest whose ion keeps its own bonds is e⁻ + Hf(EtCp)(NMe2)2 → Hf(NMe2)2⁺ + EtCp + 2 e⁻, at 10.05 eV.", "In ωB97M-V the lowest dissociative attachment here is e⁻ + Hf(EtCp)(NMe2)2 → Hf(NMe2)2 + EtCp⁻, at 2.51 eV. It's the lowest in the other methods too."]}, "structures": [{"species": "Hf(EtCp)(NMe2)2", "spin": "doublet", "⟨S²⟩_in_ωB97M-V": 0.75, "starts_relaxed": {"by the learned potential": 40, "by DFT": 2}, "in_ωB97X-D3(BJ)": {"parts": [{"part": "Hf", "count": 1, "Hirshfeld_charge_e": 0.46, "Hirshfeld_spin": 0.81}, {"part": "EtCp", "count": 1, "distances_Å": {"Hf–C": [2.466, 2.473, 2.498, 2.531, 2.532]}, "Hirshfeld_charge_e": -0.08, "Hirshfeld_spin": 0.14}, {"part": "NMe2", "count": 1, "distances_Å": {"Hf–N": 2.047}, "Hirshfeld_charge_e": -0.18, "Hirshfeld_spin": 0.02}, {"part": "NMe2", "count": 1, "distances_Å": {"Hf–N": 2.062}, "Hirshfeld_charge_e": -0.2, "Hirshfeld_spin": 0.03}], "angles_degrees": {"EtCp–Hf–N": [116, 128], "N–Hf–N": [114]}, "zero_point_energy_eV": 8.3, "atoms_Å": "Hf 0.000 0.000 0.000; C -0.929 -2.355 -0.016; C -0.349 -2.109 -1.293; C 0.804 -2.872 -1.899; C 1.686 -2.048 -2.837; C -1.123 -1.088 -1.907; C -2.153 -0.684 -1.005; C -2.036 -1.495 0.157; H -0.556 -3.083 0.706; H 0.394 -3.739 -2.448; H 1.415 -3.291 -1.083; H 2.508 -2.658 -3.241; H 2.119 -1.184 -2.307; H 1.111 -1.659 -3.692; H -0.944 -0.664 -2.896; H -2.935 0.049 -1.202; H -2.662 -1.426 1.047; C -0.125 -0.853 3.133; N 0.228 0.015 2.034; C 0.912 1.214 2.498; H -0.790 -0.344 3.859; H -0.648 -1.750 2.770; H 0.771 -1.190 3.693; H 1.137 1.892 1.655; H 1.872 0.981 3.002; H 0.290 1.789 3.211; C 2.788 1.261 -0.541; N 1.422 1.110 -0.999; C 1.209 1.729 -2.291; H 2.937 0.749 0.424; H 3.065 2.326 -0.402; H 3.514 0.825 -1.257; H 0.160 1.614 -2.612; H 1.423 2.816 -2.269; H 1.852 1.283 -3.078"}}, {"species": "Hf(EtCp)(NMe2)2⁺", "spin": "singlet", "spins_relaxed": ["singlet", "triplet"], "starts_relaxed": {"by the learned potential": 68, "by DFT": 4}, "in_ωB97X-D3(BJ)": {"parts": [{"part": "Hf", "count": 1, "Hirshfeld_charge_e": 0.68}, {"part": "EtCp", "count": 1, "distances_Å": {"Hf–C": [2.431, 2.437, 2.464, 2.477, 2.482]}, "Hirshfeld_charge_e": 0.36}, {"part": "NMe2", "count": 1, "distances_Å": {"Hf–N": 2.021}, "Hirshfeld_charge_e": -0.05}, {"part": "NMe2", "count": 1, "distances_Å": {"Hf–N": 1.988}, "Hirshfeld_charge_e": 0.01}], "angles_degrees": {"EtCp–Hf–N": [112, 123], "N–Hf–N": [112]}, "zero_point_energy_eV": 8.374, "atoms_Å": "Hf 0.000 0.000 0.000; C -1.835 -1.542 0.439; C -1.620 -1.532 -0.970; C -0.768 -2.543 -1.705; C 0.703 -2.159 -1.474; C -1.996 -0.254 -1.453; C -2.393 0.540 -0.343; C -2.305 -0.263 0.829; H -1.653 -2.390 1.102; H -0.990 -2.536 -2.782; H -0.957 -3.560 -1.334; H 1.427 -2.846 -1.936; H 0.980 -2.187 -0.392; H 0.943 -1.169 -1.926; H -1.928 0.082 -2.489; H -2.744 1.571 -0.380; H -2.574 0.046 1.839; C 1.663 1.256 2.303; N 0.850 0.137 1.828; C 0.592 -0.808 2.912; H 2.664 0.915 2.621; H 1.788 2.019 1.522; H 1.182 1.745 3.167; H 0.000 -1.667 2.562; H 0.041 -0.328 3.740; H 1.538 -1.205 3.320; C 1.955 1.500 -1.120; N 0.494 1.536 -1.162; C -0.034 2.557 -2.045; H 2.318 0.671 -0.464; H 2.395 2.421 -0.702; H 2.388 1.319 -2.119; H -1.132 2.526 -2.046; H 0.279 3.563 -1.718; H 0.321 2.412 -3.081"}}, {"species": "Hf(EtCp)(NMe2)2⁻", "spin": "singlet", "spins_relaxed": ["singlet", "triplet"], "electronic_energies_of_other_low_spins_over_this_one_eV": {"triplet": {"ωB97M-V": 0.4, "PBE0-D3(BJ)": 0.3, "r²SCAN-D4": 0.28, "B2GP-PLYP-D3(BJ)": 0.57}}, "starts_relaxed": {"by the learned potential": 68, "by DFT": 6}, "in_ωB97X-D3(BJ)": {"parts": [{"part": "Hf", "count": 1, "Hirshfeld_charge_e": 0.3}, {"part": "EtCp", "count": 1, "distances_Å": {"Hf–C": [2.38, 2.419, 2.433, 2.582, 2.592]}, "Hirshfeld_charge_e": -0.57}, {"part": "NMe2", "count": 2, "distances_Å": {"Hf–N": 2.094}, "Hirshfeld_charge_e": -0.36}], "angles_degrees": {"EtCp–Hf–N": [115, 129], "N–Hf–N": [115]}, "zero_point_energy_eV": 8.188, "atoms_Å": "Hf 0.000 0.000 0.000; C -1.040 -2.363 0.012; C -0.267 -2.103 -1.164; C 0.832 -2.978 -1.710; C 1.846 -2.225 -2.572; C -0.984 -1.077 -1.881; C -2.094 -0.618 -1.075; C -2.126 -1.480 0.068; H -0.754 -3.076 0.788; H 0.385 -3.797 -2.313; H 1.351 -3.454 -0.862; H 2.655 -2.891 -2.919; H 2.283 -1.395 -1.993; H 1.364 -1.790 -3.465; H -0.673 -0.642 -2.834; H -2.888 0.062 -1.376; H -2.823 -1.383 0.903; C -0.326 -0.826 3.149; N 0.195 -0.014 2.085; C 1.111 0.983 2.595; H -0.871 -0.223 3.911; H -1.031 -1.577 2.760; H 0.476 -1.374 3.695; H 1.493 1.622 1.780; H 1.994 0.529 3.101; H 0.626 1.663 3.331; C 2.798 1.371 -0.819; N 1.381 1.223 -1.002; C 0.895 1.949 -2.149; H 3.137 0.783 0.051; H 3.098 2.432 -0.651; H 3.382 1.013 -1.698; H -0.203 1.842 -2.232; H 1.100 3.040 -2.086; H 1.347 1.587 -3.103"}}], "notes_on_the_results": {"doubts": ["The methods disagree on the spin of EtCp⁺: the singlet is lower in ωB97M-V, by up to 0.08 eV. The relaxed EtCp⁺ is taken as the triplet in every method.", "In ωB97M-V, Hf(EtCp)(NMe2) is a mixture of spins (⟨S²⟩ is 0.30, against 0.00 for a pure singlet), and no energy is corrected for that.", "In the reference determinant of B2GP-PLYP-D3(BJ), Hf(EtCp)(NMe2)⁻ is a mixture of spins (⟨S²⟩ is 0.93, against 0.75 for a pure doublet), which makes B2GP-PLYP-D3(BJ) less sure.", "Hf(EtCp)(NMe2)2⁻ holds its electron so weakly that more diffuse functions might bind it markedly more."]}, "run_times": ["search over shapes, conformers and spins, with the learned potential OrbMol-v2, 2 runs (26 to 35 atoms): 207 to 305 s each on 4 vCPUs (AMD EPYC).", "ωB97X-D3(BJ) relaxations of a neutral species, with its vibrations, and its single points in four functionals and with spin–orbit coupling, and its ions at that structure, its Hartree–Fock orbitals and its dipole in small fields, in PySCF, 2 runs (26 to 35 atoms): 4,055 to 6,017 s each on 16 vCPUs (AMD EPYC).", "search over the ions' shapes, conformers and spins, with the learned potential OrbMol-v2, 5 runs (9 to 35 atoms): 78 to 612 s each on 4 vCPUs (AMD EPYC).", "ωB97X-D3(BJ) relaxations of a cation, with its vibrations, and its single points in four functionals and with spin–orbit coupling, in PySCF, 2 runs (26 to 35 atoms): 2,826 to 4,640 s each on 16 vCPUs (AMD EPYC).", "ωB97X-D3(BJ) relaxations of an anion, with its vibrations, and its single points in four functionals and with spin–orbit coupling, in PySCF, 2 runs (26 to 35 atoms): 4,848 to 6,876 s each on 16 vCPUs (AMD EPYC, Intel Xeon).", "ωB97X-D3(BJ) relaxations of a neutral species, with its vibrations, and its single points in four functionals and with spin–orbit coupling, and its ions at that structure, its Hartree–Fock orbitals and its dipole in small fields, in PySCF, 2 runs (16 to 19 atoms): 939 to 1,070 s each on 8 vCPUs (AMD EPYC, Intel Xeon).", "ωB97X-D3(BJ) relaxations of a cation, with its vibrations, and its single points in four functionals and with spin–orbit coupling, in PySCF, 2 runs (16 to 19 atoms): 622 to 1,799 s each on 8 vCPUs (AMD EPYC).", "ωB97X-D3(BJ) relaxations of an anion, with its vibrations, and its single points in four functionals and with spin–orbit coupling, in PySCF, 2 runs (16 to 19 atoms): 391 to 2,357 s each on 8 vCPUs (AMD EPYC, Intel Xeon).", "ωB97X-D3(BJ) relaxations of a neutral species, with its vibrations, and its single points in four functionals and with spin–orbit coupling, and its ions at that structure, its Hartree–Fock orbitals and its dipole in small fields, in PySCF (9 atoms): 333 s on 4 vCPUs (AMD EPYC).", "ωB97X-D3(BJ) relaxations of a cation, with its vibrations, and its single points in four functionals and with spin–orbit coupling, in PySCF (9 atoms): 185 s on 4 vCPUs (Intel Xeon).", "ωB97X-D3(BJ) relaxations of an anion, with its vibrations, and its single points in four functionals and with spin–orbit coupling, in PySCF (9 atoms): 236 s on 4 vCPUs (AMD EPYC)."]}